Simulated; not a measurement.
{"formula": "KOs2O6", "space_group": "Fd-3m", "property": "vacancy", "of": {"defect": "K vacancy", "charge": 0}, "method": {"name": "r²SCAN supercell, relaxed in a fixed cell", "program": "dft", "known_error": "In 25 pure metals the vacancy's energy was 0.3 eV from the measured one on average and up to 1.1 eV off; no alloy or metallic compound was checked, and of magnetic compounds only two oxides, whose O vacancies were 0.3 and 0.9 eV too high."}, "notes": ["It is in an antiferromagnetic supercell of 72 atoms that repeats every 10.1 Å.", "In the compound the chemical potential of K is at most its element's, and wherever it is lower, the vacancy costs less by as much.", "The values leave out spin–orbit coupling.", "The remaining notes are on the crystal's structure and ground state.", "A real form can lie above another if it is made at high pressure or temperature. DFT can also misrank two forms, as r²SCAN puts rutile above anatase, and hcp Co above bcc.", "Without a U, r²SCAN can turn an insulating oxide or halide with moments into a metal.", "The magnetic orders were compared without spin–orbit coupling, which is strong on Os, and can change which is lowest.", "r²SCAN can give a metal moments that are too large, or that the real one lacks, and can choose the wrong order."], "caution": "The crystal's structure or ground state is in some doubt; see the notes after the results.", "structure": {"origin_choice": 2, "cell": {"a": 10.088}, "sites": [["K", "8a", 0.125, 0.125, 0.125], ["Os", "16d", 0.5, 0.5, 0.5], ["O", "48f", 0.433, 0.125, 0.125]], "relaxed_in": "r²SCAN", "starting_structure": "a measured one from the Crystallography Open Database"}, "values": {"formation_energy_with_its_atom_put_in_its_element_eV": 3.61, "the_same_with_no_atom_moved_eV": 3.96, "element_as": "bcc K (space group Im-3m)", "change_of_net_moment_muB": 0.0}, "ground_state": {"method": "r²SCAN", "program": "dft", "energy_above_hull_meV_per_atom": 20, "magnetic_order": "antiferromagnetic"}, "notes_on_the_results": {"notes": ["Relaxing moves the nearest atoms: 14 O by 0.03 Å outwards on average. The distances that shorten by 0.4 Å or more, to under 3.6 Å, are 8 K–O from 3.62 to 3.19 Å. Further out, 4 K move by 0.7 Å.", "A learned potential (PET-OMat) gave DFT its first guess, and found no other low minimum by pushing the atoms around this vacancy. From the undistorted crystal, DFT reached the same energy.", "The remaining notes are on the crystal's structure and ground state.", "The crystal lies 20 meV per atom above another structure of this formula, one from the Materials Project in space group P-1.", "In its magnetic order, a distortion shifts atoms by up to 0.09 Å, which is averaged out in the structure that is given.", "Spin–orbit coupling takes the ground state's density of states at the Fermi level from 0.25 to 0.33 per eV per atom."]}, "run_times": {"this_property": ["The learned potential PET-OMat, relaxations of a supercell with a vacancy (71 atoms, 1 defect position): 2.2 min on 16 vCPUs (AMD EPYC).", "r²SCAN relaxation in a fixed cell, 3 runs (16 k-points, spin-polarised): from 1.8 min (71 atoms, 13 steps) to 2.5 min (72 atoms, 8 steps) on 16 vCPUs, summing to 6.1 min.", "r²SCAN single point, 5 runs (spin-polarised): from 13 s (36 atoms, 32 k-points) to 11 min (72 atoms, 147 k-points) on 16 vCPUs, summing to 17 min.", "Together these used 6.7 vCPU-hours.", "Its runs, timed or not, include those on the perfect crystal, but not any shared ones behind its element's energy."]}}